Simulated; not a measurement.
{"formula": "Zn2Ge2AsP3", "space_group": "C2", "property": "surface energy and band edges", "of": {"face": "(0 0 1)", "terminations": ["half a plane of As, with Zn at 0.64 Å beneath it as cut", "half a plane of As, with Zn at 0.64 Å beneath it as cut"]}, "method": {"name": "r²SCAN on a slab, with HSE06 for the band edges that are marked so", "program": "dft", "known_error": "In our tests on ten faces, ionisation energies were on average 0.4 eV off in HSE06 and 0.8 in r²SCAN, and up to 1.1 and 1.7 too low (MgO), and seven faces' affinities 0.3 and 0.4 eV off on average, and up to 0.9 and 1.2; the surface energy is untested."}, "notes": ["The band edges are the crystal's own, and leave out the face's states in the gap, which either side may hold.", "The cut leaves half of one plane on each side, and a face that ends in a whole plane can have very different values.", "The cut breaks 6.0 Zn–P (2.37 Å), 3.0 Ge–As (2.42 Å) and 3.0 Zn–As (2.44 Å) bonds per nm², for the two new faces together.", "The slab's two sides end in the same planes, but their atoms may lie differently, so its energy and stress are their means, and any pair of numbers has one for each.", "The slab is bare and stoichiometric. A learned potential (PET-OMat) chose its cut and starting positions, from which r²SCAN relaxed it, with its middle held. A reconstruction may have been missed.", "The remaining notes are on the crystal's structure and ground state.", "The gap in r²SCAN is typically 20 to 30% too narrow, by our tests."], "caution": "Some of these results are doubtful; see the notes after them.", "values": {"mean_surface_energy_J_per_m2": 0.91, "ionisation_energy_eV": [4.73, 4.77], "electron_affinity_eV": [3.38, 3.43], "ionisation_energy_hse06_eV": [4.93, 4.97], "electron_affinity_hse06_eV": [3.13, 3.17], "empty_surface_states_below_conduction_bottom_eV": 0.88, "mean_tensile_surface_stress_averaged_over_directions_N_per_m": 2.6, "outer_atoms_move_out_from_slab_middle_A": [{"As": -0.11}, {"As": -0.17}]}, "structure": {"cell": {"a": 12.142, "b": 5.493, "c": 5.511, "beta": 116.76}, "sites": [["Zn", "4c", 0.1291, 0, 0.8699], ["Ge", "4c", 0.1263, 0.5134, 0.381], ["As", "2a", 0, 0.2564, 0], ["P", "2b", 0, 0.7553, 0.5], ["P", "4c", 0.2501, 0.2594, 0.7441]], "relaxed_in": "r²SCAN", "starting_structure": "a calculated one from the Open Quantum Materials Database", "slab": {"atoms": 80, "thickness_A": 24.6, "surface_cell": {"a": 6.66, "b": 10.23, "gamma": 78.0}}}, "ground_state": {"method": "r²SCAN", "program": "dft", "energy_above_hull_meV_per_atom": 4, "magnetic_order": "none"}, "notes_on_the_results": {"notes": ["Relaxing forms new As–P bonds of 2.45 Å.", "It moves As atoms by up to 1.0 Å, so the values are of a face that has rearranged, and may no longer end as it was cut.", "Another cut of this face gives 1.02 J/m², as the mean of its two sides.", "Another cut of this face gives 0.92 J/m²."]}, "run_times": {"this_property": ["The learned potential PET-OMat, first guess at the structure, which DFT may not use (8 atoms): 8 s on 4 vCPUs (Intel Xeon).", "The learned potential PET-OMat, screening and relaxations of candidate slabs, 3 runs (at most 128 atoms): from 65 s (1 face) to 4.4 min (15 faces) on 16 vCPUs (AMD EPYC), summing to 6.6 min.", "r²SCAN single point, 33 runs: from 16 s (48 atoms, 6 k-points, cell with vacuum) to 9.6 min (80 atoms, 54 k-points, cell with vacuum) on 16 vCPUs (Intel Xeon), summing to 52 min.", "r²SCAN single point, 14 runs: from 10 s (8 atoms, 80 k-points) to 2.8 min (48 atoms, 18 k-points, cell with vacuum) on 4 vCPUs (Intel Xeon), summing to 11 min.", "r²SCAN relaxation in a fixed cell, 4 runs (cell with vacuum): from 65 s (24 atoms, 9 k-points, 5 steps) to 3.5 min (48 atoms, 6 k-points, 7 steps) on 4 vCPUs, summing to 6.8 min.", "r²SCAN relaxation in a fixed cell, 11 runs (cell with vacuum): from 30 s (24 atoms, 9 k-points, 7 steps) to 3.8 min (80 atoms, 12 k-points, 7 steps) on 16 vCPUs (Intel Xeon), summing to 19 min.", "r²SCAN single point with band energies, 6 runs (cell with vacuum): from 99 s (40 atoms, 25 k-points, bands at 20 k-points) to 6.0 min (64 atoms, 18 k-points, bands at 22 k-points) on 16 vCPUs (Intel Xeon), summing to 20 min.", "r²SCAN single point with band energies, 2 runs (8 atoms, bands at 1 k-point): 9 s (50 k-points) and 14 s (5×5×5 k-mesh) on 4 vCPUs (Intel Xeon).", "HSE06 single point with band energies (8 atoms, 5×5×5 k-mesh, bands at 4 k-points): 49 s on 16 vCPUs (Intel Xeon).", "HSE06 single point, 7 runs (cell with vacuum): from 82 s (24 atoms, 9 k-points) to 7.5 min (48 atoms, 6 k-points) on 16 vCPUs (Intel Xeon), summing to 23 min.", "Together these used 33 vCPU-hours.", "These runs were for 8 cuts of its faces together."]}}